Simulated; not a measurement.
{"formula": "CaCoAgGe", "space_group": "P4/nmm", "property": "relaxed structure and formation energy", "method": {"name": "r²SCAN", "program": "dft", "known_error": "On magnetic metals in our tests, it missed measured formation enthalpies by 0.08 eV per atom and volumes by 2% on average. Its competing phases and elements may have used any of our builds. Put on one zero, their energies agreed within 0.13 meV per atom in nine of ten, but about one magnetic run in fifty ended in another state."}, "notes": ["A learned potential took the relaxation's first steps, and DFT finished it. No distortion of lower symmetry was looked for, except any that an order of spins or orbitals brings, so the crystal may be unstable against one.", "The hull is built from a list of measured and predicted phases of these elements, in the same method. Most of those were relaxed by a learned potential and then loosely by DFT, which in a few left the potential's cell as it was.", "In our tests the cohesive energies of 22 transition metals missed by 0.4 eV per atom on average, and a compound carries its elements' errors in proportion.", "The states at the Fermi level are averaged over about 0.1 eV.", "Our list of phases has no other structure of this formula, so none was compared.", "r²SCAN puts the magnetic metals Cr, Fe and Co too low in energy beside many of their compounds, so one that has been made can seem unstable, most of all where that element is among its competing phases. In our tests, the formation energies of CoSb, Co₂P, Zr₂Co, HfCo₂, FeGe, FeSi and Cr₃Si lay about 0.1 to 0.2 eV per atom above measured ones, but those of Pt's alloys with Cr or Fe (CrPt₃, FePt, FePt₃ and Fe₃Pt) lay about as far below."], "caution": "Some of these results are doubtful; see the notes after them.", "values": {"formation_energy_eV_per_atom": -0.268, "energy_above_hull_meV_per_atom": 130, "cohesive_energy_eV_per_atom": 3.66, "band_gap_eV": 0.0, "states_at_fermi_level_per_eV_per_atom": 0.49, "unenhanced_sommerfeld_coefficient_mJ_per_K2_per_mol_of_atoms": 1.15, "density_g_per_cm3": 5.97, "volume_Å3_per_atom": 19.44, "magnetic_order": "antiferromagnetic", "kind_of_order_is_decided_in_this_method": false, "net_moment_μB_per_formula_unit": 0.0, "dimensions_of_bonding": 3, "is_polar": false, "nearest_neighbours_Å": {"Co–Ge": 2.31, "Ag–Ag": 2.76, "Ca–Ge": 3.04}, "neighbours": {"Ca": "4 Ge at 3.04 Å, 4 Co at 3.19 Å and 4 Ag at 3.24 Å", "Co": "4 Ge at 2.31 Å, 4 Co at 2.76 Å and 4 Ca at 3.19 Å", "Ag": "4 Ag at 2.76 Å and 4 Ca at 3.24 Å", "Ge": "4 Co at 2.31 Å and 4 Ca at 3.04 Å"}, "shortest_distances_of_other_pairs_Å": {"Ge–Ge": 3.71, "Ca–Ca": 3.9}, "lowest_mixture_of_other_formulas": [{"formula": "CaAgGe", "space_group": "Pnma", "share_of_atoms": 0.75, "formation_energy_eV_per_atom": -0.531, "structure_is_from": "the Materials Project"}, {"formula": "Co", "share_of_atoms": 0.25}], "energy_above_that_mixture_meV_per_atom": 130}, "structure": {"origin_choice": 2, "cell": {"a": 3.901, "c": 10.22}, "sites": [["Ca", "2c", 0.25, 0.25, 0.2471], ["Co", "2a", 0.75, 0.25, 0], ["Ag", "2b", 0.75, 0.25, 0.5], ["Ge", "2c", 0.25, 0.25, 0.8785]], "relaxed_in": "r²SCAN", "before_relaxation": {"source": "a calculated one from the Alexandria database", "space_group": "P4/nmm", "origin_choice": 2, "cell": {"a": 3.945, "c": 10.217}, "sites": [["Ca", "2c", 0.25, 0.25, 0.2458], ["Co", "2a", 0.75, 0.25, 0], ["Ag", "2b", 0.75, 0.25, 0.5], ["Ge", "2c", 0.25, 0.25, 0.8762]]}}, "notes_on_the_results": {"notes": ["The formation energy is relative to fcc Ca, ferromagnetic fcc Co (lower in r²SCAN than its usual form), fcc Ag and diamond Ge.", "The magnetic order is undecided, since the lowest states are too close to rank with confidence. DFT often gives a metal weak moments that the real one lacks, so this one's may not be real."]}, "run_times": {"relaxation_and_ground_state": ["The learned potential PET-OMat, first guess at the structure, which DFT may not use (8 atoms): 9 s on 4 vCPUs (Intel Xeon).", "r²SCAN single point, 11 runs: from 8 s (8 atoms, 288 k-points, light settings) to 62 s (8 atoms, 588 k-points, spin-polarised) on 4 vCPUs (AMD EPYC), summing to 4.2 min.", "r²SCAN single point, 5 runs (spin-polarised, light settings): from 19 s (16 atoms, 150 k-points) to 60 s (32 atoms, 98 k-points) on 16 vCPUs, summing to 2.6 min.", "r²SCAN relaxation (8 atoms, 256 k-points, 6 steps): 19 s on 4 vCPUs (AMD EPYC).", "r²SCAN single point with band energies (8 atoms, 588 k-points, bands at 149 k-points, spin-polarised): 29 s on 16 vCPUs (AMD EPYC).", "Together these used 68 vCPU-minutes."]}}